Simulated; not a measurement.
{"material": "amorphous SiO₂/largely crystalline HfO₂ with an oxide layer of 75% Pb and 25% Sr", "family": "dipole layers between amorphous silica and largely crystalline hafnia", "design": {"dopant": "Pb", "codopant": "Sr", "share": 25}, "added_cations_1e14_per_cm2": {"Pb": 5.44, "Sr": 1.81}, "method": "Learned potentials made this structure. NEP89 quenched the two films, and PET-MAD relaxed them, and then, with every mass set to 25 u, melted the middle of the stack at 5000 K, held it at 3200 K for 4.5 ps, cooled it to 1400 K in 9 ps and then to 100 K, and relaxed it. r²SCAN at 500 eV (PAW, Γ point, dipole correction) then relaxed it for up to 12 steps, towards 0.12 eV/Å. Atoms tagged 0 stayed where the potentials put them, and those tagged 2 moved as one body. The undoped stacks' and crystalline oxides' values were calculated beforehand in the DFT code, with the same PAW files. A threshold shift is the vacuum step of a blank, which is the same stack with a layer of HfO₂, less this stack's.", "check_against_measurements": "This method missed its check: for six elements, differences between mean shifts were 0.32 V off, where 0.25 was allowed and predicting no change gives 0.44. That supports a large change's direction, and not its size. The other quantities are unchecked. No measured shift was compared for Pb. Measured with Sr alone, in other stacks: the most negative of five caps of unknown dose (Kirsch et al., Applied Physics Letters, 2008), whose shifts were 0.25 to 0.6 V in size (Sivasubramani et al., VLSI Symposium 2007).", "limits": "There is no silicon channel, gate metal or fixed charge, and the layer was put at the interface by hand. The potentials have no explicit long-range electrostatics. PET-MAD's energies favour large dipoles more than r²SCAN's do, so it probably exaggerates differences between layers. The slab's free faces can set its gap. The melt's height is fixed by an assumed volume for each oxide, which the added thickness mostly repeats.", "note": "This is one small glass. Its step scatters from glass to glass by 0.6 to 1.2 V, depending on the layer, so only the mean of many is a prediction. A state's shares are as the DFT code divides it among the atoms, and another division would give other shares.", "zero_of_the_shifts": "The blank only adds HfO₂ to HfO₂, which should shift nothing, yet its vacuum step lies 0.26 ± 0.05 V from that of the stack with no layer, for an unknown cause. So the zero of these shifts is unsure by about that much, and those from the blank were mostly more negative than the measured ones.", "threshold_shift_of_all_cells_V": {"mean": -1.01, "standard_error": 0.082, "cells": 128, "mean_from_the_stack_with_no_layer": -0.745}, "r2SCAN": {"vacuum_step_hafnia_less_silica_eV": -1.545, "slab_gap_eV": 3.122, "highest_filled_state_shares": {"O": 0.94, "Si": 0.04, "Hf": 0.0, "Pb": 0.0, "Sr": 0.02}, "lowest_empty_state_shares": {"O": 0.41, "Si": 0.01, "Hf": 0.15, "Pb": 0.42, "Sr": 0.01}, "threshold_shift_V": 0.025, "largest_force_left_eV_per_angstrom": 0.132, "dopants": {"Pb": {"effective_coordination_number": 3.28, "oxygen_bond_angstrom": 2.296, "share_of_its_oxygens_on_Si": 0.33, "share_of_its_oxygens_on_Hf": 0.67}, "Sr": {"effective_coordination_number": 5.54, "oxygen_bond_angstrom": 2.614, "share_of_its_oxygens_on_Si": 0.67, "share_of_its_oxygens_on_Hf": 0.42}}, "Si_O_Si_bridges": 43, "oxygens_on_one_Si": 10, "O_O_bonds": 0}, "structure_from_the_learned_potentials": {"cell_angstrom": [10.5, 10.5, 30.0], "elements": "O Si O Si O O O Si O O Si Si O O Si Si O Si O Si O O O O O O Si O O Si Si O Si O O O O O O O O O Si O Si Si Si Si O O O O O O O O Si Si O O O O Si Si O O Si O O O O Si O O Hf O Hf O O O O O O O Hf Hf O Hf O O O O O O O O O O O Hf O Hf O O O Hf Hf O Hf O Hf O O O O Hf O O O O O Hf Hf Hf O Hf O Hf O O O O O Hf Hf O Hf Hf Hf O Hf O Hf O Pb O O Pb O O O Sr O Pb Pb Pb Pb O O Sr", "tags": "1001101011100111000101100011100111001000000110010111100010001011001111101211211111111112221221112222222121112221222121212221111122212112222111221111111111111111", "positions_angstrom": [[8.273, 0.673, 12.901], [8.084, 5.656, 6.821], [2.458, 1.23, 8.017], [0.964, 1.43, 12.115], [3.959, 6.206, 10.2], [4.621, 7.228, 5.726], [2.604, 3.151, 10.02], [8.967, 0.831, 7.405], [3.585, 7.306, 12.763], [6.005, 7.663, 10.451], [3.095, 3.42, 11.524], [7.81, 8.662, 7.022], [7.625, 8.585, 8.655], [8.351, 6.614, 10.828], [3.05, 6.436, 11.533], [6.525, 9.044, 9.747], [8.011, 5.58, 8.449], [2.859, 3.557, 5.988], [8.404, 7.239, 6.494], [9.527, 8.357, 14.287], [5.014, 1.647, 7.464], [8.975, 7.077, 15.081], [10.126, 2.375, 12.292], [6.356, 9.006, 6.39], [0.539, 3.223, 8.185], [4.599, 8.04, 8.189], [6.166, 3.367, 11.061], [9.609, 4.42, 10.501], [6.518, 6.287, 12.743], [5.016, 5.669, 6.14], [3.93, 6.607, 8.616], [7.13, 9.836, 11.036], [1.207, 7.38, 9.416], [2.611, 4.913, 12.037], [9.648, 1.973, 6.456], [4.716, 5.544, 7.718], [1.117, 0.905, 10.561], [10.43, 6.488, 9.173], [6.643, 5.344, 6.056], [5.637, 10.237, 8.979], [2.336, 6.854, 8.373], [2.965, 3.714, 7.599], [6.07, 1.26, 8.611], [6.365, 4.895, 10.567], [6.764, 6.376, 11.166], [10.417, 3.417, 6.667], [4.815, 8.59, 6.66], [10.19, 0.263, 16.101], [9.85, 0.458, 8.7], [9.71, 9.761, 11.023], [8.56, 8.588, 12.987], [2.26, 2.384, 12.452], [1.646, 7.096, 10.988], [3.967, 4.629, 5.393], [7.546, 1.38, 7.963], [0.984, 8.976, 9.265], [8.431, 9.855, 11.98], [3.644, 0.997, 6.875], [3.87, 9.921, 6.445], [9.304, 4.615, 6.436], [4.684, 3.275, 11.785], [1.226, 3.705, 5.684], [9.104, 5.656, 9.681], [8.594, 2.263, 12.904], [8.76, 9.914, 6.617], [3.258, 1.998, 5.628], [0.194, 10.264, 9.85], [7.381, 2.971, 12.075], [6.054, 2.303, 9.846], [8.705, 2.94, 14.371], [0.972, 0.167, 13.081], [2.073, 2.758, 8.552], [3.962, 9.951, 17.424], [3.221, 9.141, 22.785], [10.014, 3.408, 15.871], [8.556, 5.399, 20.334], [1.469, 8.027, 23.071], [1.444, 7.767, 20.954], [8.551, 0.221, 20.466], [6.371, 5.13, 19.024], [0.899, 9.783, 16.673], [10.161, 3.142, 19.207], [5.103, 10.457, 20.693], [0.582, 4.675, 14.8], [3.48, 1.291, 20.589], [2.972, 6.562, 20.452], [0.43, 0.305, 19.18], [10.22, 0.114, 24.174], [8.468, 4.212, 24.6], [4.967, 4.211, 24.607], [9.0, 0.811, 17.088], [8.471, 1.406, 24.549], [1.471, 9.466, 24.597], [4.914, 7.494, 20.929], [2.898, 9.988, 19.771], [1.273, 5.261, 20.386], [10.219, 9.141, 22.784], [8.468, 9.463, 24.599], [4.969, 6.654, 24.55], [3.221, 5.361, 24.176], [10.216, 1.364, 22.589], [3.221, 0.11, 24.176], [1.466, 6.655, 24.542], [8.304, 2.672, 20.921], [1.465, 1.407, 24.546], [10.112, 1.55, 20.47], [10.223, 6.632, 20.407], [6.122, 7.602, 18.684], [6.719, 0.112, 24.176], [3.222, 3.892, 22.785], [8.468, 2.776, 23.074], [8.432, 7.847, 20.848], [6.715, 3.892, 22.786], [3.221, 1.364, 22.594], [4.97, 9.462, 24.603], [1.712, 3.722, 19.106], [6.714, 6.615, 22.594], [5.881, 6.218, 16.157], [6.717, 9.143, 22.784], [1.592, 2.392, 20.91], [10.219, 6.614, 22.589], [8.468, 8.027, 23.073], [6.718, 5.36, 24.178], [2.18, 0.133, 18.051], [5.023, 2.496, 20.936], [6.814, 6.647, 20.391], [3.475, 4.922, 19.179], [4.815, 9.173, 19.086], [1.472, 4.213, 24.599], [3.22, 6.615, 22.592], [4.973, 1.405, 24.552], [8.677, 4.242, 17.15], [8.47, 6.652, 24.543], [4.699, 6.047, 17.818], [8.145, 3.858, 19.096], [10.22, 3.89, 22.784], [4.969, 8.024, 23.075], [1.471, 2.776, 23.072], [10.22, 5.361, 24.173], [10.376, 7.104, 18.555], [6.743, 1.157, 20.391], [3.506, 7.481, 18.7], [4.968, 2.774, 23.076], [6.718, 1.366, 22.592], [8.965, 9.381, 18.74], [0.583, 7.926, 14.019], [1.205, 3.969, 17.202], [6.742, 1.093, 16.869], [3.245, 5.854, 16.414], [0.463, 1.628, 15.667], [2.834, 1.974, 18.666], [1.001, 6.827, 16.474], [9.405, 9.773, 15.081], [7.925, 6.56, 16.989], [5.582, 7.52, 14.176], [2.335, 9.257, 13.929], [2.712, 3.977, 15.431], [6.894, 2.342, 18.719], [6.545, 10.286, 18.653], [10.324, 5.372, 12.529]]}, "structure_after_r2SCAN": {"cell_angstrom": [10.5, 10.5, 30.0], "elements": "O Si O Si O O O Si O O Si Si O O Si Si O Si O Si O O O O O O Si O O Si Si O Si O O O O O O O O O Si O Si Si Si Si O O O O O O O O Si Si O O O O Si Si O O Si O O O O Si O O Hf O Hf O O O O O O O Hf Hf O Hf O O O O O O O O O O O Hf O Hf O O O Hf Hf O Hf O Hf O O O O Hf O O O O O Hf Hf Hf O Hf O Hf O O O O O Hf Hf O Hf Hf Hf O Hf O Hf O Pb O O Pb O O O Sr O Pb Pb Pb Pb O O Sr", "tags": "1001101011100111000101100011100111001000000110010111100010001011001111101211211111111112221221112222222121112221222121212221111122212112222111221111111111111111", "positions_angstrom": [[8.179, 0.564, 12.809], [8.084, 5.656, 6.821], [2.458, 1.23, 8.017], [0.912, 1.403, 12.174], [3.954, 6.186, 10.194], [4.621, 7.228, 5.726], [2.59, 3.124, 10.025], [8.967, 0.831, 7.405], [3.55, 7.29, 12.751], [6.008, 7.596, 10.405], [3.061, 3.402, 11.533], [7.81, 8.662, 7.022], [7.625, 8.585, 8.655], [8.34, 6.525, 10.852], [3.034, 6.42, 11.514], [6.479, 9.0, 9.71], [8.011, 5.58, 8.449], [2.859, 3.557, 5.988], [8.404, 7.239, 6.494], [9.333, 8.234, 14.182], [5.014, 1.647, 7.464], [8.735, 7.126, 15.177], [10.047, 2.316, 12.376], [6.356, 9.006, 6.39], [0.539, 3.223, 8.185], [4.599, 8.04, 8.189], [6.136, 3.327, 11.082], [9.627, 4.362, 10.438], [6.407, 6.202, 12.716], [5.016, 5.669, 6.14], [3.93, 6.607, 8.616], [7.048, 9.796, 10.992], [1.204, 7.382, 9.411], [2.588, 4.906, 12.023], [9.648, 1.973, 6.456], [4.716, 5.544, 7.718], [1.047, 0.864, 10.626], [10.43, 6.488, 9.173], [6.643, 5.344, 6.056], [5.637, 10.237, 8.979], [2.336, 6.854, 8.373], [2.965, 3.714, 7.599], [6.07, 1.26, 8.611], [6.347, 4.834, 10.546], [6.741, 6.312, 11.155], [10.417, 3.417, 6.667], [4.815, 8.59, 6.66], [9.721, -0.026, 16.144], [9.85, 0.458, 8.7], [9.66, 9.661, 11.004], [8.367, 8.438, 12.883], [2.173, 2.419, 12.464], [1.646, 7.1, 10.976], [3.967, 4.629, 5.393], [7.546, 1.38, 7.963], [0.984, 8.976, 9.265], [8.345, 9.744, 11.919], [3.644, 0.997, 6.875], [3.87, 9.921, 6.445], [9.304, 4.615, 6.436], [4.646, 3.236, 11.796], [1.226, 3.705, 5.684], [9.112, 5.628, 9.672], [8.5, 2.129, 12.933], [8.76, 9.914, 6.617], [3.258, 1.998, 5.628], [0.152, 10.234, 9.866], [7.337, 2.937, 12.118], [6.041, 2.263, 9.87], [8.509, 2.59, 14.477], [1.014, 0.179, 13.178], [2.073, 2.758, 8.552], [3.337, 9.927, 17.285], [2.577, 9.002, 22.706], [9.651, 3.232, 16.011], [7.916, 5.251, 20.288], [0.824, 7.888, 22.991], [0.796, 7.653, 20.857], [7.913, 0.115, 20.417], [5.793, 5.012, 18.896], [0.283, 9.382, 16.8], [9.57, 3.028, 19.106], [4.476, 10.32, 20.583], [0.188, 4.418, 14.806], [2.847, 1.133, 20.512], [2.37, 6.488, 20.354], [-0.205, 0.216, 19.102], [9.575, -0.025, 24.094], [7.824, 4.072, 24.52], [4.322, 4.072, 24.527], [8.329, 0.325, 16.908], [7.826, 1.266, 24.469], [0.827, 9.326, 24.518], [4.271, 7.365, 20.851], [2.265, 9.886, 19.613], [0.693, 5.115, 20.436], [9.574, 9.002, 22.705], [7.823, 9.324, 24.52], [4.324, 6.515, 24.47], [2.576, 5.222, 24.096], [9.572, 1.225, 22.509], [2.577, -0.029, 24.097], [0.822, 6.516, 24.463], [7.668, 2.565, 20.824], [0.82, 1.268, 24.466], [9.49, 1.447, 20.388], [9.623, 6.427, 20.354], [5.536, 7.511, 18.638], [6.075, -0.027, 24.096], [2.577, 3.752, 22.705], [7.823, 2.637, 22.994], [7.803, 7.694, 20.79], [6.071, 3.753, 22.706], [2.576, 1.225, 22.514], [4.325, 9.323, 24.523], [1.174, 3.632, 19.124], [6.069, 6.476, 22.514], [5.412, 6.222, 16.08], [6.072, 9.004, 22.704], [0.953, 2.259, 20.854], [9.574, 6.474, 22.51], [7.823, 7.888, 22.994], [6.073, 5.221, 24.098], [1.532, 0.097, 17.906], [4.388, 2.355, 20.846], [6.199, 6.521, 20.325], [2.884, 4.859, 19.139], [4.175, 9.09, 18.938], [0.827, 4.074, 24.52], [2.576, 6.476, 22.512], [4.328, 1.266, 24.472], [8.174, 4.114, 17.058], [7.826, 6.513, 24.464], [4.221, 5.953, 17.725], [7.559, 3.74, 19.002], [9.576, 3.75, 22.705], [4.324, 7.885, 22.995], [0.826, 2.636, 22.992], [9.576, 5.222, 24.093], [9.777, 6.744, 18.475], [6.109, 1.044, 20.293], [2.922, 7.371, 18.553], [4.324, 2.635, 22.997], [6.073, 1.227, 22.512], [8.357, 9.22, 18.754], [0.341, 7.684, 13.849], [0.747, 3.933, 17.224], [6.127, 0.93, 16.749], [2.812, 5.641, 16.323], [0.122, 1.357, 16.225], [2.249, 1.903, 18.645], [0.612, 6.696, 16.514], [9.361, 9.755, 14.758], [7.505, 6.454, 16.944], [5.493, 7.52, 14.098], [2.123, 9.024, 13.974], [2.301, 3.742, 15.465], [6.343, 2.207, 18.591], [5.931, 10.168, 18.551], [10.342, 5.259, 12.488]]}, "run_times": ["melt and quench of 2 cells with the learned potential PET-MAD, 64 runs (160 atoms): 2,044 to 4,398 s each on 4 vCPUs (AMD EPYC, Intel Xeon).", "r²SCAN relaxation, 128 runs (160 atoms): 132 to 1,260 s each on 16 vCPUs (AMD EPYC, Intel Xeon).", "HSE06 single point, 4 runs (160 atoms): 402 to 963 s each on 16 vCPUs (AMD EPYC, Intel Xeon)."]}